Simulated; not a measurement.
{"formula": "Sc3Ru2Ir", "space_group": "P4/mmm", "property": "optical response and colour of a metal", "method": {"name": "r²SCAN", "program": "dft", "known_error": "In our tests on 21 metals, its reflectance near 633 nm missed the measured one by 4 percentage points in the median, but by 19 to 28 in copper, TiN and AuAl₂, and in an earlier test by 38 in VN."}, "notes": ["The spectrum is that of independent particles, without local fields or spin–orbit coupling. The free electrons' damping isn't calculated, but taken as 0.1 eV. The transitions between bands are smeared by 0.1 eV, and their lifetimes, which would smooth peaks and dips, are left out.", "A reflectance is a flat surface's at normal incidence, and the colour is that of its mirror reflection in daylight. They and ε are means over polarisations. The film is free-standing and has that mean ε, and the sunlight is AM1.5G. The sphere is far smaller than the wavelength, and a value for a range is a mean over photon energy. The dip is the lowest clear local minimum from 390 to 750 nm, and its place is only rough.", "The lowest plasmon is taken as the first energy at which ε₁ rises through zero with an ε₂ under 2, or under 5 if that zero is sharp. The strongest peak of energy loss can lie far higher. Over 8 eV ε₁ often grazes zero, so the plasmon can be many eV wide, and another zero could have counted. Its energy hasn't been tested against measurement."], "values": {"unscreened_plasma_energy_of_free_electrons_eV": 6.56, "polarisation_of_plasmon_and_onset": "none, as they are those of the mean ε", "lowest_plasmon_eV": 11.49, "interband_onset_eV": null, "reflectance_percent": {"450 nm": 38, "550 nm": 41, "633 nm": 41, "650 nm": 44}, "permittivity_at_633_nm": {"ε1": 0.96, "ε2": 9.9}, "dip_in_reflectance": {"wavelength_nm": 460, "reflectance_percent": 38}, "interband_ε2": {"0.5 eV": 51, "0.75 eV": 21, "1 eV": 20, "1.25 eV": 13, "1.5 eV": 8.2, "2 eV": 9.4, "3 eV": 12, "5 eV": 14}, "colour_CIELAB": {"L*": 69, "a*": -2, "b*": 2, "C*": 3}, "sunlight_absorbed_by_an_opaque_piece_percent": 40, "daylight_through_a_10_nm_film_percent": 37, "width_of_hyperbolic_range_eV": 0.0, "absorption_of_a_small_sphere_in_water_um2_per_um3": {"400 to 700 nm": 16, "700 to 1350 nm": 7.8}, "mean_interband_ε2_from_800_to_2500_nm": 20}, "structure": {"cell": {"a": 3.196, "c": 9.598}, "sites": [["Sc", "1a", 0, 0, 0], ["Sc", "2g", 0, 0, 0.3301], ["Ru", "2h", 0.5, 0.5, 0.1664], ["Ir", "1d", 0.5, 0.5, 0.5]], "relaxed_in": "r²SCAN", "starting_structure": "a calculated one from the Open Quantum Materials Database"}, "ground_state": {"method": "r²SCAN", "program": "dft", "energy_above_hull_meV_per_atom": 14, "magnetic_order": "none"}, "notes_on_the_results": {"notes": ["The free electrons' plasma energy is 6.56 eV (6.6 across c and 6.5 along c). The mean ε₁ first rises through zero at 1.89 eV, but with an ε₂ of 9.8 that is too damped to count as a plasmon. The lowest zero that is sharp, or has little loss, is the plasmon at 11.49 eV.", "Up to 8 eV, the mean ε₂ of the transitions between bands has a local peak of 20 at 4.4 eV. It is already over 1 at 0.3 eV, the lowest energy that is looked at, so no onset is given. A clear window, in which it stays under 1 just above the plasmon, is looked for only where the plasmon lies under 5 eV.", "At 633 nm, by axis, ε is −0.60 + 8.0i across c and 4.1 + 14i along c. Depending on the polarisation, it reflects 40% across c and 43% along c, a contrast of 3 points.", "Between 0.5 and 5 eV, a small sphere of it in water absorbs with its most prominent peak at 1.91 eV, where its cross-section for each volume is 20 μm² per μm³ and ε is −1.8 + 8.1i for the polarisation that absorbs most. By 5 eV that cross-section has risen further, to 39. The sphere's plasmon needs ε₁ near −3.5 and a small ε₂.", "From 1.65 eV to 1.98 eV, ε₁ is negative for one polarisation and positive for another. But to count as hyperbolic it has to be larger in size than ε₂ in both, and no such range is 0.05 eV wide. Within that stretch it comes nearest at 1.80 eV, where ε is −4.3 + 8.5i across c and 4.4 + 11i along c.", "The remaining notes are on the crystal's structure and ground state.", "The crystal lies 14 meV per atom above another structure of this formula, one built by analogy with a form of Sc₃Co₂Ir, in space group P-3m1."]}, "run_times": {"this_property": ["r²SCAN single point with independent-particle optics (6 atoms, 588 k-points, 147-point k-mesh for the optics, 102 bands, k·p interpolation between the k-points): 48 s on 4 vCPUs (AMD EPYC)."]}}